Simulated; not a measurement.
{"formula": "CuTa2Se5", "space_group": "Cmcm", "property": "orbital make-up of the electronic states", "method": {"name": "r²SCAN+rVV10, with Löwdin's projections of the states", "program": "our DFT code", "known_error": "In our tests on 61 crystals, our DFT code and VASP agreed within 0.05 eV on a centre and 1 point on a share nine times in ten, but another choice of orbitals often changes a share by 10 to 60% of itself, and typically moves a centre by 0.1 eV, or by 0.3 for an early metal's d and 0.7 for a metal's p."}, "notes": ["Our DFT code projects the states on free atoms' orbitals, made orthogonal by Löwdin's method, and our own script averages over energy, so counts and shares are approximate.", "A shell's centre is the mean energy of the middle 80% of its filled states, over all its element's atoms, and its marks are the means around their 10% and 90% points. Its count includes its share of the bonds, so a formally empty shell has one too.", "Energies are from the Fermi level, and states are counted down to −12 eV, or −17 for Ta 5d and Se 4p. A shell may have gaps between its marks, so its centre is a mean and needn't be a level. Weight in a distant band can pull a mark far out, and the centre too.", "Densities of states are of both spins, and are converged to about 5%, except beside narrow peaks and in dips. Those at the Fermi level are averaged over about 0.1 eV, so beside a steep edge they take in its tail.", "The rest of the states lies in shells that aren't named, such as most elements' outer s, or in no orbital, as between the atoms. Most metals' empty p shells aren't projected on, so their neighbours' counts and shares take in part of that weight.", "These states are calculated without spin–orbit coupling, which would split Se 4p and Ta 5d."], "structure": {"cell": {"a": 3.523, "b": 13.111, "c": 15.628}, "sites": [["Cu", "4c", 0, 0.1909, 0.25], ["Ta", "8f", 0, 0.2829, 0.6028], ["Se", "4c", 0, 0.8166, 0.25], ["Se", "8f", 0, 0.0791, 0.1327], ["Se", "8f", 0, 0.3526, 0.0544]], "relaxed_in": "r²SCAN+rVV10", "starting_structure": "a calculated one from the Open Quantum Materials Database"}, "values": {"filled_shells": {"Cu 3d": {"electrons_per_atom": 9.6, "centre_eV": -3.92, "lower_mark_eV": -5.2, "upper_mark_eV": -2.2}, "Ta 5d": {"electrons_per_atom": 3.8, "centre_eV": null, "lower_mark_eV": null, "upper_mark_eV": -1.0}, "Se 4p": {"electrons_per_atom": 4.4, "centre_eV": -3.84, "lower_mark_eV": -6.0, "upper_mark_eV": -1.7}}, "states_at_the_fermi_level_per_eV_per_atom": 0.47, "mean_states_per_eV_per_atom_in_ranges_from_the_fermi_level": {"−1.5 to 0 eV": 0.21, "−0.3 to 0 eV": 0.27, "0 to 0.3 eV": 0.43, "0 to 1.5 eV": 0.68}, "shares_at_the_fermi_level_percent": {"Ta 5d": 64, "Se 4p": 27, "Cu 3d": 3, "the rest": 5}, "states_at_the_fermi_level_per_eV_per_atom_of_its_element": {"Cu 3d": 0.12, "Ta 5d": 1.2, "Se 4p": 0.21}}, "ground_state": {"method": "r²SCAN+rVV10", "program": "our DFT code", "energy_above_hull_meV_per_atom": 55, "magnetic_order": "none"}, "notes_on_the_results": {"notes": ["Part of Ta 5d lies far down, among the s bands, which pull its lower mark down to −9.6 eV, and can pull its centre too, which comes out at −3.96 eV, so neither is given as a value.", "Within 1.5 eV of the Fermi level the density of states, per eV and atom and averaged over about 0.1 eV, is highest (1.01) at +0.95 eV. Within 1.5 eV of the Fermi level it is lowest (0.12) at −0.60 eV."]}, "run_times": {"this_property": ["Our DFT code, r²SCAN+rVV10 single point with density of states (16 atoms, 300 k-points, 1,805-point k-mesh for the density of states): 3.3 min on 16 vCPUs (Intel Xeon)."]}}